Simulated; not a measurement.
{"formula": "NiF2", "space_group": "P4_2/mnm", "property": "the elastic constants, and the bulk, shear and Young's moduli", "method": {"name": "small strains, starting from the crystal as relaxed in revPBE", "program": "our DFT code", "run_in": "revPBE", "as_run": ["Our DFT code strained the relaxed crystal, in revPBE."], "in_general": "The cell is strained slightly along each independent direction, its atoms are relaxed, and the elastic constants are read from the stresses, in the ground state's own method and magnetic order. The moduli are Hill's means for a dense polycrystal at 0 K. They say how a perfect crystal gives at first, and nothing of when it yields or breaks. Our DFT code, VASP or ABINIT gives the forces and stresses, and our own scripts fit the constants to them. Outside our DFT code they also relax the atoms, and they correct VASP's stress for its cutoff."}, "notes": ["Our DFT code strained the relaxed crystal, in revPBE."], "values": {"bulk_modulus_in_GPa": 94, "shear_modulus_in_GPa": 39, "Young's_modulus_in_GPa": 104}, "structure": {"cell": {"a": 4.787, "c": 3.125}, "sites": [["Ni", "2a", 0, 0, 0], ["F", "4f", 0.3039, 0.3039, 0]], "relaxed_in": "revPBE", "starting_structure": "a measured one from the Crystallography Open Database"}, "notes_on_the_results": {"notes": ["Elastic constants in GPa (atoms relaxed under strains of about 1%, x along a and y in the plane of a and b): C₁₁ = 118, C₁₂ = 79.7, C₁₃ = 71.0, C₃₃ = 180, C₄₄ = 38.0, C₆₆ = 76.6.", "A polycrystal, by Hill's mean: bulk modulus 94.2 GPa, shear modulus 39.4 GPa, Young's modulus 104 GPa, Poisson's ratio 0.32."]}, "run_times": {"this_calculation": ["Our DFT code, revPBE relaxation in a fixed cell for the elastic constants, 2 runs (6 atoms, 250 k-points, spin-polarised): 9 s (3 steps) and 10 s (4 steps) on 16 vCPUs (AMD EPYC).", "Our DFT code, revPBE relaxation in a fixed cell for the elastic constants, 3 runs (6 atoms, 250 k-points, spin-polarised): from 6 s (1 step) to 30 s (4 steps) on 4 vCPUs (AMD EPYC), summing to 47 s.", "Together these used 8.2 vCPU-minutes."]}}